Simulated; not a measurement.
{"series": "A free film of antipolar orthorhombic (Pbca) ZrO2 with (100) faces, 6 layers of cations thick, at its crystal's own lattice, with n × (HF taken up) on each face of the cell", "what_changes": "the number n", "about": "These values are gathered from the members' own records, and the series may have further members that aren't given here. A pair of members is compared in the methods that have both. The methods disagree on it if two put it in opposite orders, each by more than any stated margin, and it's otherwise too close to tell if one is within that margin. Signs are counted likewise. A percentage is null where the mean size is within the margin. Agreement between methods doesn't show that they're right.", "quantities": [{"quantity": "the mean surface energy of its two faces, against free HF at 0 K, in J/m²", "methods_and_checks": ["Single points, in VASP unless another code is named, on r²SCAN+rVV10 structures that the learned potential PET-MAD searched, at 0 K with static nuclei. One-shot HSE06 is HSE06's energy and levels on r²SCAN+rVV10's orbitals, without self-consistency. It hasn't been checked against measurements. A search with twice the effort, from another seed, found a lower form, by over 0.02 J/m², in 3 of 34 films with an ending or moved ions that keep their phase. The largest gain was 0.09 J/m², or 8% of their mean surface energy. The records give the forms so found, but a film with no such start may have missed as much."], "members": [{"member": "n = 1", "note": "The bare film that its change counts from is only metastable, 0.33 J/m² over one that has left the phase, in r²SCAN+rVV10.", "r²SCAN+rVV10": 0.675, "r²SCAN": 0.497, "PBEsol": 0.442, "LDA": 0.461, "one-shot HSE06": 0.457, "HSE06": 0.453}, {"member": "n = 2", "note": "It lies on another cut of the crystal than the one that breaks the fewest bonds, on which it ended higher or left its phase. Like films may lie on either cut, and a difference between them can be mainly due to that. The bare film that its change counts from lies on another cut of the crystal, so that change includes rearranging the film from one cut to the other. The bare film that its change counts from is only metastable, 0.33 J/m² over one that has left the phase, in r²SCAN+rVV10.", "r²SCAN+rVV10": -0.893, "r²SCAN": -0.991, "PBEsol": -0.839, "LDA": -1.072, "one-shot HSE06": -0.866, "HSE06": -0.871}], "agreement": {"margin": 0.02, "all methods": {"on_each_member's_sign": {"agree": 2, "disagree": 0}, "on_each_pair's_order": {"agree": 1, "disagree": 0}}, "r²SCAN against r²SCAN+rVV10": {"on_each_member's_sign": {"agree": 2, "disagree": 0}, "on_each_pair's_order": {"agree": 1, "disagree": 0}, "mean_difference": -0.138, "mean_absolute_difference_as_percent_of_the_mean_size": 17.6, "mean_absolute_difference_in_changes_between_members_as_percent_of_their_mean_size": 5.1}, "PBEsol against r²SCAN+rVV10": {"on_each_member's_sign": {"agree": 2, "disagree": 0}, "on_each_pair's_order": {"agree": 1, "disagree": 0}, "mean_difference": -0.0895, "mean_absolute_difference_as_percent_of_the_mean_size": 18.3, "mean_absolute_difference_in_changes_between_members_as_percent_of_their_mean_size": 18.3}, "LDA against r²SCAN+rVV10": {"on_each_member's_sign": {"agree": 2, "disagree": 0}, "on_each_pair's_order": {"agree": 1, "disagree": 0}, "mean_difference": -0.197, "mean_absolute_difference_as_percent_of_the_mean_size": 25.1, "mean_absolute_difference_in_changes_between_members_as_percent_of_their_mean_size": 2.2}, "one-shot HSE06 against r²SCAN+rVV10": {"on_each_member's_sign": {"agree": 2, "disagree": 0}, "on_each_pair's_order": {"agree": 1, "disagree": 0}, "mean_difference": -0.0955, "mean_absolute_difference_as_percent_of_the_mean_size": 15.6, "mean_absolute_difference_in_changes_between_members_as_percent_of_their_mean_size": 15.6}, "HSE06 against r²SCAN+rVV10": {"on_each_member's_sign": {"agree": 2, "disagree": 0}, "on_each_pair's_order": {"agree": 1, "disagree": 0}, "mean_difference": -0.1, "mean_absolute_difference_as_percent_of_the_mean_size": 15.6, "mean_absolute_difference_in_changes_between_members_as_percent_of_their_mean_size": 15.6}}}, {"quantity": "the film's energy over the compound's usual crystal, against free HF at 0 K, in meV per cation", "methods_and_checks": ["Single points, in VASP unless another code is named, on r²SCAN+rVV10 structures that the learned potential PET-MAD searched, at 0 K with static nuclei. One-shot HSE06 is HSE06's energy and levels on r²SCAN+rVV10's orbitals, without self-consistency. It hasn't been checked against measurements. A search with twice the effort, from another seed, found a lower form, by over 0.02 J/m², in 3 of 34 films with an ending or moved ions that keep their phase. The largest gain was 0.09 J/m², or 8% of their mean surface energy. The records give the forms so found, but a film with no such start may have missed as much."], "members": [{"member": "n = 1", "note": "The bare film that its change counts from is only metastable, 0.33 J/m² over one that has left the phase, in r²SCAN+rVV10.", "r²SCAN+rVV10": 208.9, "r²SCAN": 178.1, "PBEsol": 164.0, "LDA": 154.7, "one-shot HSE06": 181.8, "HSE06": 181.1}, {"member": "n = 2", "note": "It lies on another cut of the crystal than the one that breaks the fewest bonds, on which it ended higher or left its phase. Like films may lie on either cut, and a difference between them can be mainly due to that. The bare film that its change counts from lies on another cut of the crystal, so that change includes rearranging the film from one cut to the other. The bare film that its change counts from is only metastable, 0.33 J/m² over one that has left the phase, in r²SCAN+rVV10.", "r²SCAN+rVV10": -227.6, "r²SCAN": -236.2, "PBEsol": -192.6, "LDA": -271.9, "one-shot HSE06": -186.7, "HSE06": -187.4}], "agreement": {"margin": 3.0, "all methods": {"on_each_member's_sign": {"agree": 2, "disagree": 0}, "on_each_pair's_order": {"agree": 1, "disagree": 0}}, "r²SCAN against r²SCAN+rVV10": {"on_each_member's_sign": {"agree": 2, "disagree": 0}, "on_each_pair's_order": {"agree": 1, "disagree": 0}, "mean_difference": -19.7, "mean_absolute_difference_as_percent_of_the_mean_size": 9.0, "mean_absolute_difference_in_changes_between_members_as_percent_of_their_mean_size": 5.1}, "PBEsol against r²SCAN+rVV10": {"on_each_member's_sign": {"agree": 2, "disagree": 0}, "on_each_pair's_order": {"agree": 1, "disagree": 0}, "mean_difference": -4.95, "mean_absolute_difference_as_percent_of_the_mean_size": 18.3, "mean_absolute_difference_in_changes_between_members_as_percent_of_their_mean_size": 18.3}, "LDA against r²SCAN+rVV10": {"on_each_member's_sign": {"agree": 2, "disagree": 0}, "on_each_pair's_order": {"agree": 1, "disagree": 0}, "mean_difference": -49.2, "mean_absolute_difference_as_percent_of_the_mean_size": 22.6, "mean_absolute_difference_in_changes_between_members_as_percent_of_their_mean_size": 2.3}, "one-shot HSE06 against r²SCAN+rVV10": {"on_each_member's_sign": {"agree": 2, "disagree": 0}, "on_each_pair's_order": {"agree": 1, "disagree": 0}, "mean_difference": 6.9, "mean_absolute_difference_as_percent_of_the_mean_size": 15.6, "mean_absolute_difference_in_changes_between_members_as_percent_of_their_mean_size": 15.6}, "HSE06 against r²SCAN+rVV10": {"on_each_member's_sign": {"agree": 2, "disagree": 0}, "on_each_pair's_order": {"agree": 1, "disagree": 0}, "mean_difference": 6.2, "mean_absolute_difference_as_percent_of_the_mean_size": 15.6, "mean_absolute_difference_in_changes_between_members_as_percent_of_their_mean_size": 15.6}}}, {"quantity": "the film's gap, in eV", "methods_and_checks": ["Single points, in VASP unless another code is named, on r²SCAN+rVV10 structures that the learned potential PET-MAD searched, at 0 K with static nuclei. One-shot HSE06 is HSE06's energy and levels on r²SCAN+rVV10's orbitals, without self-consistency. The crystals' ionisation energies in HSE06, one-shot or self-consistent, against 9 from photoemission on oxides and GaN: 7% off on average (our mark is 10%), and 3 are too large in size; the changes between them are 71% off (mark 50%), and 24 of 27 go the right way. This missed our marks. A search with twice the effort, from another seed, found a lower form, by over 0.02 J/m², in 3 of 34 films with an ending or moved ions that keep their phase. The largest gain was 0.09 J/m², or 8% of their mean surface energy. The records give the forms so found, but a film with no such start may have missed as much. With hydrogen on the faces, the levels depend on which of several nearly tied arrangements is lowest. In 33 of our first 94 watered films with several forms, those within 0.1 eV of each other differed by over 0.5 eV in the vacuum's step, and by up to 1.9 eV, or 30% of an ionisation energy. One-shot gaps are wider than self-consistent ones by 10% in TiO2, 32% in CeO2, and within 5% of them in our other compounds that had both."], "members": [{"member": "n = 1", "note": "The bare film that its change counts from is only metastable, 0.33 J/m² over one that has left the phase, in r²SCAN+rVV10.", "r²SCAN+rVV10": 4.3, "one-shot HSE06": 5.55, "HSE06": 5.44}, {"member": "n = 2", "note": "It lies on another cut of the crystal than the one that breaks the fewest bonds, on which it ended higher or left its phase. Like films may lie on either cut, and a difference between them can be mainly due to that. The bare film that its change counts from lies on another cut of the crystal, so that change includes rearranging the film from one cut to the other. The bare film that its change counts from is only metastable, 0.33 J/m² over one that has left the phase, in r²SCAN+rVV10.", "r²SCAN+rVV10": 4.36, "one-shot HSE06": 5.6, "HSE06": 5.5}], "agreement": {"margin": 0.05, "all methods": {"on_each_member's_sign": {"agree": 2, "disagree": 0}, "on_each_pair's_order": {"agree": 0, "disagree": 0, "too_close_to_tell": 1}}, "one-shot HSE06 against r²SCAN+rVV10": {"on_each_member's_sign": {"agree": 2, "disagree": 0}, "on_each_pair's_order": {"agree": 0, "disagree": 0, "too_close_to_tell": 1}, "mean_difference": 1.24, "mean_absolute_difference_as_percent_of_the_mean_size": 28.8, "mean_absolute_difference_in_changes_between_members_as_percent_of_their_mean_size": 16.7}, "HSE06 against r²SCAN+rVV10": {"on_each_member's_sign": {"agree": 2, "disagree": 0}, "on_each_pair's_order": {"agree": 1, "disagree": 0}, "mean_difference": 1.14, "mean_absolute_difference_as_percent_of_the_mean_size": 26.3, "mean_absolute_difference_in_changes_between_members_as_percent_of_their_mean_size": 0.0}}}, {"quantity": "the crystal's ionisation energy through the film's faces, as their mean, in eV", "methods_and_checks": ["Single points, in VASP unless another code is named, on r²SCAN+rVV10 structures that the learned potential PET-MAD searched, at 0 K with static nuclei. One-shot HSE06 is HSE06's energy and levels on r²SCAN+rVV10's orbitals, without self-consistency. The crystals' ionisation energies in HSE06, one-shot or self-consistent, against 9 from photoemission on oxides and GaN: 7% off on average (our mark is 10%), and 3 are too large in size; the changes between them are 71% off (mark 50%), and 24 of 27 go the right way. This missed our marks. A search with twice the effort, from another seed, found a lower form, by over 0.02 J/m², in 3 of 34 films with an ending or moved ions that keep their phase. The largest gain was 0.09 J/m², or 8% of their mean surface energy. The records give the forms so found, but a film with no such start may have missed as much. With hydrogen on the faces, the levels depend on which of several nearly tied arrangements is lowest. In 33 of our first 94 watered films with several forms, those within 0.1 eV of each other differed by over 0.5 eV in the vacuum's step, and by up to 1.9 eV, or 30% of an ionisation energy. One-shot gaps are wider than self-consistent ones by 10% in TiO2, 32% in CeO2, and within 5% of them in our other compounds that had both."], "members": [{"member": "n = 1", "note": "The bare film that its change counts from is only metastable, 0.33 J/m² over one that has left the phase, in r²SCAN+rVV10.", "r²SCAN+rVV10": 8.32, "one-shot HSE06": 9.07, "HSE06": 9.14}, {"member": "n = 2", "note": "It lies on another cut of the crystal than the one that breaks the fewest bonds, on which it ended higher or left its phase. Like films may lie on either cut, and a difference between them can be mainly due to that. The bare film that its change counts from lies on another cut of the crystal, so that change includes rearranging the film from one cut to the other. The bare film that its change counts from is only metastable, 0.33 J/m² over one that has left the phase, in r²SCAN+rVV10.", "r²SCAN+rVV10": 7.08, "one-shot HSE06": 7.83, "HSE06": 7.84}], "agreement": {"margin": 0.05, "all methods": {"on_each_member's_sign": {"agree": 2, "disagree": 0}, "on_each_pair's_order": {"agree": 1, "disagree": 0}}, "one-shot HSE06 against r²SCAN+rVV10": {"on_each_member's_sign": {"agree": 2, "disagree": 0}, "on_each_pair's_order": {"agree": 1, "disagree": 0}, "mean_difference": 0.75, "mean_absolute_difference_as_percent_of_the_mean_size": 9.7, "mean_absolute_difference_in_changes_between_members_as_percent_of_their_mean_size": 0.0}, "HSE06 against r²SCAN+rVV10": {"on_each_member's_sign": {"agree": 2, "disagree": 0}, "on_each_pair's_order": {"agree": 1, "disagree": 0}, "mean_difference": 0.79, "mean_absolute_difference_as_percent_of_the_mean_size": 10.3, "mean_absolute_difference_in_changes_between_members_as_percent_of_their_mean_size": 4.8}}}, {"quantity": "the energy of the change from the bare film, against free HF at 0 K, in eV for each (HF taken up)", "methods_and_checks": ["Single points, in VASP unless another code is named, on r²SCAN+rVV10 structures that the learned potential PET-MAD searched, at 0 K with static nuclei. One-shot HSE06 is HSE06's energy and levels on r²SCAN+rVV10's orbitals, without self-consistency. It hasn't been checked against measurements. A search with twice the effort, from another seed, found a lower form, by over 0.02 J/m², in 3 of 34 films with an ending or moved ions that keep their phase. The largest gain was 0.09 J/m², or 8% of their mean surface energy. The records give the forms so found, but a film with no such start may have missed as much."], "members": [{"member": "n = 1", "note": "The bare film that its change counts from is only metastable, 0.33 J/m² over one that has left the phase, in r²SCAN+rVV10.", "r²SCAN+rVV10": -2.41, "r²SCAN": -2.307, "PBEsol": -2.145, "LDA": -2.486, "one-shot HSE06": -2.167, "HSE06": -2.17}, {"member": "n = 2", "note": "It lies on another cut of the crystal than the one that breaks the fewest bonds, on which it ended higher or left its phase. Like films may lie on either cut, and a difference between them can be mainly due to that. The bare film that its change counts from lies on another cut of the crystal, so that change includes rearranging the film from one cut to the other. The bare film that its change counts from is only metastable, 0.33 J/m² over one that has left the phase, in r²SCAN+rVV10.", "r²SCAN+rVV10": -2.515, "r²SCAN": -2.396, "PBEsol": -2.142, "LDA": -2.523, "one-shot HSE06": -2.189, "HSE06": -2.19}], "agreement": {"margin": 0.03, "all methods": {"on_each_member's_sign": {"agree": 2, "disagree": 0}, "on_each_pair's_order": {"agree": 0, "disagree": 0, "too_close_to_tell": 1}}, "r²SCAN against r²SCAN+rVV10": {"on_each_member's_sign": {"agree": 2, "disagree": 0}, "on_each_pair's_order": {"agree": 1, "disagree": 0}, "mean_difference": 0.111, "mean_absolute_difference_as_percent_of_the_mean_size": 4.5, "mean_absolute_difference_in_changes_between_members_as_percent_of_their_mean_size": 15.2}, "PBEsol against r²SCAN+rVV10": {"on_each_member's_sign": {"agree": 2, "disagree": 0}, "on_each_pair's_order": {"agree": 0, "disagree": 0, "too_close_to_tell": 1}, "mean_difference": 0.319, "mean_absolute_difference_as_percent_of_the_mean_size": 13.0, "mean_absolute_difference_in_changes_between_members_as_percent_of_their_mean_size": 102.9}, "LDA against r²SCAN+rVV10": {"on_each_member's_sign": {"agree": 2, "disagree": 0}, "on_each_pair's_order": {"agree": 1, "disagree": 0}, "mean_difference": -0.042, "mean_absolute_difference_as_percent_of_the_mean_size": 1.7, "mean_absolute_difference_in_changes_between_members_as_percent_of_their_mean_size": 64.8}, "one-shot HSE06 against r²SCAN+rVV10": {"on_each_member's_sign": {"agree": 2, "disagree": 0}, "on_each_pair's_order": {"agree": 0, "disagree": 0, "too_close_to_tell": 1}, "mean_difference": 0.285, "mean_absolute_difference_as_percent_of_the_mean_size": 11.6, "mean_absolute_difference_in_changes_between_members_as_percent_of_their_mean_size": 79.0}, "HSE06 against r²SCAN+rVV10": {"on_each_member's_sign": {"agree": 2, "disagree": 0}, "on_each_pair's_order": {"agree": 0, "disagree": 0, "too_close_to_tell": 1}, "mean_difference": 0.283, "mean_absolute_difference_as_percent_of_the_mean_size": 11.5, "mean_absolute_difference_in_changes_between_members_as_percent_of_their_mean_size": 81.0}}}, {"quantity": "the mean surface stress, in N/m", "methods_and_checks": ["Single points, in VASP unless another code is named, on r²SCAN+rVV10 structures that the learned potential PET-MAD searched, at 0 K with static nuclei. One-shot HSE06 is HSE06's energy and levels on r²SCAN+rVV10's orbitals, without self-consistency. It hasn't been checked against measurements. A search with twice the effort, from another seed, found a lower form, by over 0.02 J/m², in 3 of 34 films with an ending or moved ions that keep their phase. The largest gain was 0.09 J/m², or 8% of their mean surface energy. The records give the forms so found, but a film with no such start may have missed as much."], "members": [{"member": "n = 1", "note": "The bare film that its change counts from is only metastable, 0.33 J/m² over one that has left the phase, in r²SCAN+rVV10.", "r²SCAN+rVV10": -1.29}, {"member": "n = 2", "note": "It lies on another cut of the crystal than the one that breaks the fewest bonds, on which it ended higher or left its phase. Like films may lie on either cut, and a difference between them can be mainly due to that. The bare film that its change counts from lies on another cut of the crystal, so that change includes rearranging the film from one cut to the other. The bare film that its change counts from is only metastable, 0.33 J/m² over one that has left the phase, in r²SCAN+rVV10.", "r²SCAN+rVV10": -0.18}]}]}